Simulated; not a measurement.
{"formula": "Na2Ba2B10O17(OH)2", "space_group": "C2", "property": "Seebeck coefficient against doping and temperature", "of": {"carriers": "holes"}, "method": {"name": "Boltzmann equation at a constant relaxation time, on HSE06's bands with spin–orbit coupling, as our own script fitted them to its levels and r²SCAN's", "program": "The DFT code and BoltzTraP2 26.3.1", "known_error": "In our only tests with gaps over 1 eV in r²SCAN, on three oxides and TiCoSb, whose gaps reach 2.2 eV, it fell short of all 14 measured coefficients, typically by a third. Our checks add no k-points between the lines that a note describes, so a value can occasionally be off by several times what they show, above all where many bands cross near an edge, as in a supercell."}, "notes": ["Each mass is that of one parabolic band with as many holes and the same conductivity or Seebeck coefficient.", "The values without an axis are for grains of all orientations side by side. In so low a symmetry the axes are the conductivity's principal ones, which are found anew at each doping and temperature.", "While one sign of carrier conducts, the coefficient depends on how the relaxation time changes with energy, and not on its length. The second set of values has scattering in proportion to the density of states, which in doped crystals missed measurements by more, nearly always falling short, and sometimes had the wrong sign.", "The highest power factor is sought among the dopings of 10¹⁷ to 10²¹ per cm³ that give the coefficient the carriers' own sign, and leave the Fermi level within 0.5 eV of the gap.", "Doping only moves the Fermi level in the static crystal's bands, which is crude at 10²¹ per cm³. Phonon drag and polarons are left out, and whether the crystal can be so doped or so heated isn't calculated.", "The remaining notes are on the crystal's structure and ground state.", "The gap in r²SCAN is typically 20 to 30% too narrow, by our tests."], "caution": "Some of these results are doubtful; see the notes after them.", "values": {"net_doping_per_cm3": [1e+18, 1e+19, 1e+20, 1e+21], "seebeck_coefficient_microvolt_per_K": {"300 K": [736, 537, 338, 136], "600 K": [752, 553, 354, 144], "900 K": [765, 567, 368, 161]}, "seebeck_coefficient_with_scattering_by_density_of_states_microvolt_per_K": {"300 K": [715, 517, 321, 136], "600 K": [756, 558, 359, 154], "900 K": [780, 582, 383, 181]}, "seebeck_coefficient_by_axis_microvolt_per_K": {"best conducting": {"300 K": [741, 543, 344, 140], "600 K": [754, 555, 356, 146], "900 K": [767, 568, 369, 163]}, "second": {"300 K": [750, 551, 352, 145], "600 K": [756, 557, 358, 147], "900 K": [768, 570, 371, 164]}, "third": {"300 K": [678, 479, 280, 77], "600 K": [720, 522, 323, 116], "900 K": [740, 541, 342, 136]}}, "conductivity_over_relaxation_time_1e18_per_ohm_m_s": {"300 K": [0.0017, 0.017, 0.17, 1.4], "600 K": [0.0011, 0.011, 0.1, 0.91], "900 K": [0.00078, 0.0078, 0.077, 0.67]}, "conductivity_over_relaxation_time_by_axis_1e18_per_ohm_m_s": {"best conducting": {"300 K": [0.0034, 0.034, 0.33, 2.9], "600 K": [0.0021, 0.021, 0.21, 1.8], "900 K": [0.0016, 0.016, 0.16, 1.4]}, "second": {"300 K": [0.0012, 0.012, 0.12, 1.1], "600 K": [0.00078, 0.0078, 0.077, 0.68], "900 K": [0.00058, 0.0058, 0.057, 0.51]}, "third": {"300 K": [0.00063, 0.0062, 0.059, 0.36], "600 K": [0.00027, 0.0027, 0.026, 0.2], "900 K": [0.00017, 0.0017, 0.017, 0.14]}}, "fermi_level_below_the_valence_band_top_eV": {"300 K": [-0.17, -0.11, -0.05, 0.01], "600 K": [-0.39, -0.27, -0.15, -0.02], "900 K": [-0.61, -0.43, -0.25, -0.06]}, "conductivity_mass_in_electron_masses": {"300 K": [16, 16, 17, 19], "600 K": [27, 27, 27, 31], "900 K": [36, 36, 37, 42]}, "seebeck_mass_in_electron_masses": {"300 K": [6.5, 6.5, 6.4, 5.3], "600 K": [3.7, 3.7, 3.6, 2.9], "900 K": [2.7, 2.7, 2.7, 2.3]}, "highest_power_factor_over_relaxation_time_1e10_W_per_m_K2_s": {"300 K": 3.1, "600 K": 2.2, "900 K": 1.9}, "doping_at_that_power_factor_per_cm3": {"300 K": 5e+20, "600 K": 5e+20, "900 K": 6e+20}, "seebeck_coefficient_at_that_power_factor_microvolt_per_K": {"300 K": 195, "600 K": 203, "900 K": 204}, "gap_of_these_bands_eV": 6.62}, "structure": {"cell": {"a": 11.452, "b": 6.678, "c": 9.339, "beta": 93.68}, "sites": [["Na", "2a", 0, -0.0026, 0], ["Na", "2a", 0, 0.4821, 0], ["Ba", "4c", 0.1685, 0.1899, 0.3934], ["H", "4c", 0.2119, 0.8559, 0.828], ["B", "4c", 0.0325, 0.5194, 0.6735], ["B", "4c", 0.0521, 0.8854, 0.6365], ["B", "4c", 0.1173, 0.7515, 0.23], ["B", "4c", 0.1637, 0.2086, 0.7245], ["B", "4c", 0.2485, 0.2507, 0.9721], ["O", "2b", 0, 0.9582, 0.5], ["O", "4c", 0.0295, 0.9024, 0.2491], ["O", "4c", 0.066, 0.3236, 0.6517], ["O", "4c", 0.069, 0.5475, 0.2591], ["O", "4c", 0.0942, 0.6741, 0.6232], ["O", "4c", 0.1404, 0.7506, 0.0718], ["O", "4c", 0.1501, 0.2236, 0.8834], ["O", "4c", 0.1588, 0.001, 0.6759], ["O", "4c", 0.2257, 0.7962, 0.3131], ["O", "4c", 0.2285, 0.2788, 0.1146]], "relaxed_in": "r²SCAN", "starting_structure": "a measured one from the Crystallography Open Database"}, "ground_state": {"method": "r²SCAN", "program": "dft", "energy_above_hull_meV_per_atom": 0, "magnetic_order": "none"}, "notes_on_the_results": {"notes": ["The holes are so heavy that they may hop rather than move in bands, which the calculation assumes.", "The bands are r²SCAN's, corrected by a fit to HSE06's own levels at 37 k-points. Near the edges the fit misses a point that is left out of it by about 1 meV, on average.", "The bands have a gap of 6.62 eV, against a gap of 5.47 eV in r²SCAN with spin–orbit coupling.", "Within 0.3 eV of their top, the valence bands have maxima at Γ (one valley).", "The sums count the calculated bands' states within 1.2 eV of the band edges, with BoltzTraP2's limit on the Fermi function's argument (fd._FD_XMAX) set to 60. For the second set, our script finds the mean squared velocity at each energy in bins of 0.005 meV, on up to eight randomly shifted k-meshes.", "BoltzTraP2 interpolated the bands from 554 k-points that symmetry leaves distinct, and misses further points near the edges by about 1 meV. The crystal's lattice planes lie up to 9.3 Å apart, so each k-point near a band edge was put on a line of 16 across the zone, at right angles to those planes. As a check, the sums were repeated with lines of half as many, and with a Fourier series that is smoother from one line to the next, each time with other random shifts. That changes the given tables of Seebeck coefficients and conductivities by 1% or less, with a coefficient's size taken as at least 86 μV/K and at most 500."]}, "run_times": {"this_property": ["r²SCAN+SOC single point with band energies, 4 runs (35 atoms, 30 k-points): from 20 s (bands at 7 k-points) to 67 s (bands at 69 k-points) on 16 vCPUs, summing to 2.9 min.", "Gaussian-process model of a hybrid's correction to the bands, 3 runs: 1 to 2 s each on 4 vCPUs (Intel Xeon), summing to 5 s.", "HSE06+SOC single point with band energies, 4 runs (35 atoms, 16 k-points, light settings): from 1.8 min (bands at 6 k-points) to 3.7 min (bands at 9 k-points) on 32 vCPUs, summing to 10 min.", "r²SCAN+SOC single point with band energies, 6 runs (35 atoms, 30 k-points): from 69 s (bands at 77 k-points) to 5.2 min (bands at 78 k-points) on 16 vCPUs (Intel Xeon), summing to 17 min.", "BoltzTraP2, band interpolation and Boltzmann transport, 3 runs (35 atoms, 22 bands): from 34 s (282 irreducible k-points) to 38 s (554 irreducible k-points) on 4 vCPUs (AMD EPYC), summing to 1.8 min.", "BoltzTraP2, band interpolation and search for valleys (35 atoms, 22 bands, 96 irreducible k-points): 4 s on 4 vCPUs (AMD EPYC).", "Together these used 11 vCPU-hours."]}}